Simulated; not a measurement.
{"step": "CH3CHCH2* → CH2CHCH2* + H*", "face": "Ir(100)", "about": "Part of a network of reactions for the thermal atomic layer deposition of Ir on itself. The slab was cut from the crystal at rev-vdW-DF2's lattice (a = 3.859 Å), and is 7.7 Å thick, with its lowest 60% of atoms held. In rev-vdW-DF2 its surface energy is 22% above that of the lowest face that was tried, (111). In rev-vdW-DF2's tests of this slab with Cl, CO and an adatom, a finer k-mesh than the energies' moved an energy of adsorption by up to 0.009 eV (0.5%), a wider cell (where the site was the same) by 0.02 eV (0.9%), and more held layers by 0.06 eV (3.3%), where the percentages are of those energies' mean size. This face is as it was cut. A real clean Ir(100) takes on a denser, nearly hexagonal top layer, which many adsorbates undo, and which wasn't calculated.", "method": "Plane-wave PAW DFT in our DFT code. rev-vdW-DF2 made the structures and vibrations, from starts that learned potentials proposed, and r²SCAN+rVV10, optB88-vdW and RPBE are single points on those structures. optB88-vdW is close kin to rev-vdW-DF2, so their agreement shows little, and RPBE has no dispersion, so it binds large fragments too weakly. A star marks what is adsorbed. Each fragment is alone in its cell on a clean face, where a film that grows is crowded and rough. Energies are electronic, with no zero-point energy unless they say so. The slab is Ir80, with its lowest 48 atoms held, in a cell of 1.19 nm² by 25 Å, with a dipole correction. Its k-mesh is 2×2 shifted for structures and 3×3 shifted for energies, which are extrapolated from a Gaussian smearing of 0.2 eV. Each energy had a search for lower electronic states. rev-vdW-DF2's also tested for a magnet, and the other methods have spin only where it found one. Wavenumbers are with the slab held still, so by the reduced mass the stretch of a bond to one of its atoms is too low, by up to about half where that atom is much the lighter. Reactants and products are each at their lowest found, and apart, from runs that aren't among those timed here. Free molecules and solids were relaxed in rev-vdW-DF2 too, in cells and meshes of their own, and each method has one cutoff for them and the slab. Atoms count as bonded within 1.22 times the sum of their covalent radii plus 0.1 Å, and hollows of different stacking aren't told apart.", "search": "The learned potential PET-MAD began 18 scans and 40 guesses with the bonds half made, and refined the lowest, which it also tried at 24 other places. Another learned potential climbed from 32 copies of the lowest tops. DFT tried 3 of the lowest paths, and a lower one may exist. Moves between sites and conformers are taken to be faster than the step. One calculator jumped between all these structures, which is the likely cause of any warning on its trajectory's energy.", "known_errors": ["Against 15 barriers of small molecules on Ru, Rh, Ir and NiAl, derived from measurements (three are those of functionals that match molecular beams, one of them RPBE), the mean absolute error was 0.41 eV (46% of the mean size) in rev-vdW-DF2, 0.50 (55%) in r²SCAN+rVV10, 0.35 (39%) in optB88-vdW and 0.16 (18%) in RPBE. On average rev-vdW-DF2 put the 7 from the gas 0.56 eV (77%) too low, the 5 splittings on the surface 0.29 eV (31%) too low and the 3 recombinations 0.28 eV (22%) too high. In rev-vdW-DF2, 29 differences between them of over 0.2 eV (0.87 on average) were 58% off, and 86% had the right sign. So rev-vdW-DF2 missed our pass mark (0.2 eV and 25%, with differences under 50% off and 85% right in sign). RPBE met it. Trends between faces are barely tested. No measured case had a halogen, a precursor or a large ligand, or was on Mo or a silicide.", "A random 162 steps were searched again on PET-MAD alone, about three times as hard and from another seed. In rev-vdW-DF2 its top was over 0.1 eV lower (about 14% of a typical barrier) in 24, and that much higher in 11. Only 10 of the lower ones were converged saddles that lead to the products, and those were at most 0.5 eV lower.", "As a test of the program alone, VASP made r²SCAN+rVV10 single points on the same structures for 1099 steps of smaller fragments without spin. Its barriers differed from our DFT code's by a mean 0.004 eV (0.6% of their mean size), and by at most 0.03."], "outcome": "The top is a saddle that was converged on DFT's forces, with a negative curvature along its mode. DFT relaxations from its two sides gave the structures before and after it. Those could stop at 0.05 eV/Å, so either may be a shelf and no true minimum.", "top_above_the_reactants_eV": {"rev-vdW-DF2": 0.3, "r²SCAN+rVV10": 0.26, "optB88-vdW": 0.41, "RPBE": 0.47, "range": "0.21 eV, 58% of their mean size (0.15 eV without RPBE)"}, "top_above_the_free_molecule_eV": {"rev-vdW-DF2": -1.38, "r²SCAN+rVV10": -1.69, "optB88-vdW": -1.24, "RPBE": -0.22, "range": "1.47 eV, 130% of their mean size (0.45 eV without RPBE)", "signs": "agree"}, "reaction_energy_eV": {"rev-vdW-DF2": -0.56, "r²SCAN+rVV10": -0.67, "optB88-vdW": -0.48, "RPBE": -0.37, "range": "0.30 eV, 58% of their mean size (0.19 eV without RPBE)", "signs": "agree"}, "rates": {"about": "By transition-state theory, at kT/h over the highest in free energy of the top and the two sides, with no tunnelling, diffusion or count of equivalent paths. Where two fragments meet, a constant is per site, and is to be multiplied by both coverages. The adsorbate's atoms vibrate harmonically on a rigid slab, with imaginary modes and those under 50 cm⁻¹ raised to that, which understates the entropy of what is loosely bound.", "°C": [200, 300, 400], "forward": {"rev-vdW-DF2_zero_point_change_to_the_top_eV": -0.13, "rev-vdW-DF2_prefactor_over_the_top_at_300_°C_per_s": "1.3e+12", "log10_rate_constant_per_s": {"rev-vdW-DF2": [10.3, 10.6, 10.9], "r²SCAN+rVV10": [10.7, 11.0, 11.2], "optB88-vdW": [9.2, 9.7, 10.1], "RPBE": [8.5, 9.2, 9.6], "range": [2.2, 1.8, 1.6], "range_without_RPBE": [1.5, 1.3, 1.1]}}, "backward": {"rev-vdW-DF2_zero_point_change_to_the_top_eV": -0.01, "rev-vdW-DF2_prefactor_over_the_top_at_300_°C_per_s": "6.8e+12", "log10_rate_constant_per_s": {"rev-vdW-DF2": [3.6, 5.3, 6.4], "r²SCAN+rVV10": [2.9, 4.7, 5.9], "optB88-vdW": [3.4, 5.1, 6.3], "RPBE": [3.9, 5.5, 6.6], "range": [1.0, 0.8, 0.7], "range_without_RPBE": [0.7, 0.6, 0.5]}}, "from_the_gas": {"about": "Of an ideal gas that is trapped at every collision, and then either leaves or takes this step, on 15 sites a nm².", "collisions_per_site_and_s_at_10_Pa": [12000.0, 11000.0, 10000.0], "log10_chance_per_collision": {"rev-vdW-DF2": [0.0, 0.0, 0.0], "r²SCAN+rVV10": [0.0, 0.0, 0.0], "optB88-vdW": [0.0, 0.0, 0.0], "RPBE": [-2.1, -2.6, -3.0], "range": [2.1, 2.6, 3.0], "range_without_RPBE": [0.0, 0.0, 0.0]}}}, "in_rev-vdW-DF2": {"apart": {"CH3CHCH2*": "C to 1 Ir (×2)", "CH2CHCH2*": "C to 1 Ir (×3)", "H*": "H to 2 Ir"}, "along_the_path": {"before": {"eV_against_the_top_on_the_structures_mesh": -0.3, "parting_C6–H8_Å": 1.11, "bonded": "C to 1 Ir (×2)"}, "top": {"eV_against_the_top_on_the_structures_mesh": 0.0, "parting_C6–H8_Å": 1.44, "bonded": "C to 1 Ir (×3); H to 1 Ir"}, "after": {"eV_against_the_top_on_the_structures_mesh": -0.51, "parting_C6–H8_Å": 2.39, "bonded": "C to 1 Ir (×3); H to 2 Ir"}}, "at_the_top": {"bonds_to_the_slab_Å": {"C1–Ir(s)": [2.15], "C4–Ir(s)": [2.16], "C6–Ir(s)": [2.35], "H8–Ir(s)": [1.73]}, "own_bonds_Å": {"C1–H2": 1.1, "C1–H3": 1.1, "C1–C4": 1.49, "C4–H5": 1.1, "C4–C6": 1.5, "C6–H7": 1.1, "C6–H9": 1.1}, "bader_charge_e": -0.07, "bader_charges_e": {"C1": -0.12, "H2": 0.04, "H3": 0.03, "C4": -0.08, "H5": 0.06, "C6": -0.12, "H7": 0.05, "H8": 0.01, "H9": 0.07}, "work_function_eV": {"clean": 5.81, "with_it": 5.1}, "d_band_centre_of_the_bonded_atoms_when_clean_eV": -2.02, "largest_move_of_a_slab_atom_Å": 0.09, "wavenumbers_cm-1": "812i 141 150 170 378 413 448 528 617 683 814 850 895 989 1015 1059 1097 1134 1262 1373 1393 1704 2919 2941 2954 3020 3028", "structure_Å": "C1 0.00 0.00 2.10; H2 0.19 -1.00 2.51; H3 0.65 0.75 2.58; C4 -1.45 0.36 2.06; H5 -2.11 -0.32 2.63; C6 -1.79 1.80 2.26; H7 -1.17 2.30 3.03; H8 -0.94 2.57 1.39; H9 -2.84 2.00 2.47; Ir(s) 0.65 -0.11 0.06; Ir(s) -2.05 -0.11 0.04; Ir(s) -2.07 2.63 0.09"}}, "notes": ["No barrier was sought between the gas and its adsorbed state."], "run_times": ["a search for a fragment's poses with the learned potential PET-MAD (89 atoms): 679 s on 16 vCPUs (Intel Xeon).", "a search for a step's saddles with the learned potential PET-MAD (89 atoms): 1,413 s on 16 vCPUs (AMD EPYC).", "rev-vdW-DF2 search for a saddle and its ends in our DFT code, with the learned potential PET-MAD choosing the steps (89 atoms): 2,016 s on 16 vCPUs (Intel Xeon).", "rev-vdW-DF2 relaxation of a slab in our DFT code (80 atoms): 58 s on 16 vCPUs (Intel Xeon).", "rev-vdW-DF2 single point on a slab in our DFT code, with a search for lower electronic states, 3 runs (80 to 89 atoms): 29 to 641 s each on 16 vCPUs (AMD EPYC, Intel Xeon).", "r²SCAN+rVV10 single point on a slab in our DFT code, with a search for lower electronic states, 2 runs (80 to 89 atoms): 193 to 247 s each on 16 vCPUs (AMD EPYC).", "optB88-vdW single point on a slab in our DFT code, with a search for lower electronic states, 2 runs (80 to 89 atoms): 49 to 75 s each on 16 vCPUs (AMD EPYC).", "RPBE single point on a slab in our DFT code, with a search for lower electronic states, 2 runs (80 to 89 atoms): 56 to 66 s each on 16 vCPUs (AMD EPYC).", "searches for saddles and their ends with a learned potential, and not DFT (89 atoms): 17 s on one shared H100.", "rev-vdW-DF2 force constants of an adsorbate by finite differences in our DFT code, 2 runs (89 atoms): 699 to 1,455 s each on 16 vCPUs (Intel Xeon)."]}